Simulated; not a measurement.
{"series": "Single impacts of Ar at 25 eV on W(110), along the normal, aimed at point 2 of an evenly scattered sequence", "what_changes": "the surface's ending or coverage, and with it the atoms at the aim", "about": "These values are gathered from the members' own records, and the series may have further members that aren't given here. A pair of members is compared in the methods that have both. The methods disagree on it if two put it in opposite orders, each by more than any stated margin, and it's otherwise too close to tell if one is within that margin. Signs are counted likewise. A percentage is null where the mean size is within the margin. Agreement between methods doesn't show that they're right.", "quantities": [{"quantity": "the share of its energy that the projectile takes away, in %", "methods_and_checks": [{"for": ["bare W(110)"], "about": "Each value is from one trajectory of a neutral atom into a slab at rest, by Born–Oppenheimer dynamics in VASP in the functional that is named. In r²SCAN this method passed our check against measured scattering and trapping of noble gases on Pt and W, which doesn't test damage or sputtering. The periodic cells are small, which can change what leaves and the damage. Such cells were tested against much larger ones with Ar, on a learned potential. Where either cell lost an atom off its top, both lost as many in about 70%. The counts of broken bonds differed by 28% of their mean. Bonds are judged by distance."}, {"for": ["bare W(110), after adding 14.2 F per nm²", "bare W(110), after adding 14.2 O per nm²"], "about": "Each value is from one trajectory of a neutral atom into a slab at rest, by Born–Oppenheimer dynamics in VASP in the functional that is named. It hasn't been checked against measurements. The periodic cells are small, which can change what leaves and the damage. Such cells were tested against much larger ones with Ar, on a learned potential. Where either cell lost an atom off its top, both lost as many in about 70%. The counts of broken bonds differed by 28% of their mean. Bonds are judged by distance."}], "members": [{"member": "bare W(110)", "note": "In r²SCAN: The Ar is reflected, and keeps 5.19 eV (20.8% of its energy). Nothing else leaves within 416 fs. No bond is left broken or new.", "r²SCAN": 20.8}, {"member": "bare W(110), after adding 14.2 F per nm²", "note": "In r²SCAN: The Ar is reflected, and keeps 2.61 eV (10.4% of its energy). Nothing else leaves within 464 fs. Once relaxed, atoms of the slab that have moved by over 1 Å: 5 F (the deepest began 1.3 Å above the host's top). The furthest move is 3.40 Å. Bonds between its remaining atoms that are broken: 9 W–F. New ones: 3 W–F (1.90 to 2.27 Å).", "r²SCAN": 10.4}, {"member": "bare W(110), after adding 14.2 O per nm²", "note": "In r²SCAN: The Ar is reflected, and keeps 7.71 eV (30.8% of its energy). Nothing else leaves within 554 fs. No bond is left broken or new.", "r²SCAN": 30.8}]}, {"quantity": "the projectile's greatest depth beneath the top layer of W atoms, in Å", "methods_and_checks": [{"for": ["bare W(110)"], "about": "Each value is from one trajectory of a neutral atom into a slab at rest, by Born–Oppenheimer dynamics in VASP in the functional that is named. In r²SCAN this method passed our check against measured scattering and trapping of noble gases on Pt and W, which doesn't test damage or sputtering. That layer's height is the one above which the slab at rest has about one such atom per 30 Å²."}, {"for": ["bare W(110), after adding 14.2 F per nm²", "bare W(110), after adding 14.2 O per nm²"], "about": "Each value is from one trajectory of a neutral atom into a slab at rest, by Born–Oppenheimer dynamics in VASP in the functional that is named. It hasn't been checked against measurements. That layer's height is the one above which the slab at rest has about one such atom per 30 Å²."}], "members": [{"member": "bare W(110)", "note": "Its highest W, which is bonded to 10 W, lies 0.0 Å above that layer, and its highest atom of any kind 0.0 Å.", "r²SCAN": -0.36}, {"member": "bare W(110), after adding 14.2 F per nm²", "note": "Its highest W, which is bonded to 10 W and 3 F, lies 0.0 Å above that layer, and its highest atom of any kind 1.6 Å.", "r²SCAN": -1.38}, {"member": "bare W(110), after adding 14.2 O per nm²", "note": "Its highest W, which is bonded to 10 W and 3 O, lies 0.0 Å above that layer, and its highest atom of any kind 1.2 Å.", "r²SCAN": -1.63}]}, {"quantity": "the greatest kinetic energy of any of the slab's atoms, in eV", "methods_and_checks": [{"for": ["bare W(110)"], "about": "Each value is from one trajectory of a neutral atom into a slab at rest, by Born–Oppenheimer dynamics in VASP in the functional that is named. In r²SCAN this method passed our check against measured scattering and trapping of noble gases on Pt and W, which doesn't test damage or sputtering."}, {"for": ["bare W(110), after adding 14.2 F per nm²", "bare W(110), after adding 14.2 O per nm²"], "about": "Each value is from one trajectory of a neutral atom into a slab at rest, by Born–Oppenheimer dynamics in VASP in the functional that is named. It hasn't been checked against measurements."}], "members": [{"member": "bare W(110)", "r²SCAN": 5.2}, {"member": "bare W(110), after adding 14.2 F per nm²", "r²SCAN": 5.14}, {"member": "bare W(110), after adding 14.2 O per nm²", "r²SCAN": 4.27}]}, {"quantity": "the potential energy at the step with the greatest force on the projectile, in eV", "methods_and_checks": ["Single points in VASP on structures from one r²SCAN trajectory for each member, counted from the slab at rest and the projectile far away. All the methods share those structures, and what an impact leaves is partly chance, so their agreement doesn't make a jump between members a trend. No such energy has been checked against a measurement."], "members": [{"member": "bare W(110)", "r²SCAN": 15.64, "r²SCAN+rVV10": 15.41, "PBEsol": 14.49, "RPBE": 16.59}, {"member": "bare W(110), after adding 14.2 F per nm²", "r²SCAN": 8.48, "r²SCAN+rVV10": 8.24, "PBEsol": 7.86, "RPBE": 9.13}, {"member": "bare W(110), after adding 14.2 O per nm²", "r²SCAN": 18.59, "r²SCAN+rVV10": 18.33, "PBEsol": 17.61, "RPBE": 19.66}], "agreement": {"margin": 0.2, "all methods": {"on_each_member's_sign": {"agree": 3, "disagree": 0}, "on_each_pair's_order": {"agree": 3, "disagree": 0}}, "r²SCAN+rVV10 against r²SCAN": {"on_each_member's_sign": {"agree": 3, "disagree": 0}, "on_each_pair's_order": {"agree": 3, "disagree": 0}, "mean_difference": -0.243, "mean_absolute_difference_as_percent_of_the_mean_size": 1.7, "mean_absolute_difference_in_changes_between_members_as_percent_of_their_mean_size": 0.3}, "PBEsol against r²SCAN": {"on_each_member's_sign": {"agree": 3, "disagree": 0}, "on_each_pair's_order": {"agree": 3, "disagree": 0}, "mean_difference": -0.917, "mean_absolute_difference_as_percent_of_the_mean_size": 6.4, "mean_absolute_difference_in_changes_between_members_as_percent_of_their_mean_size": 5.2}, "RPBE against r²SCAN": {"on_each_member's_sign": {"agree": 3, "disagree": 0}, "on_each_pair's_order": {"agree": 3, "disagree": 0}, "mean_difference": 0.89, "mean_absolute_difference_as_percent_of_the_mean_size": 6.3, "mean_absolute_difference_in_changes_between_members_as_percent_of_their_mean_size": 4.2}}}]}